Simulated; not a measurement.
{"formula": "ZrB", "space_group": "Pnma", "property": "optical response and colour of a metal", "method": {"name": "r²SCAN", "program": "dft", "known_error": "In our tests on 21 metals, its reflectance near 633 nm missed the measured one by 4 percentage points in the median, but by 19 to 28 in copper, TiN and AuAl₂, and in an earlier test by 38 in VN."}, "notes": ["The spectrum is that of independent particles, without local fields or spin–orbit coupling. The free electrons' damping isn't calculated, but taken as 0.1 eV. The transitions between bands are smeared by 0.1 eV, and their lifetimes, which would smooth peaks and dips, are left out.", "A reflectance is a flat surface's at normal incidence, and the colour is that of its mirror reflection in daylight. They and ε are means over polarisations. The film is free-standing and has that mean ε, and the sunlight is AM1.5G. The sphere is far smaller than the wavelength, and a value for a range is a mean over photon energy.", "The lowest plasmon is taken as the first energy at which ε₁ rises through zero with an ε₂ under 2, or under 5 if that zero is sharp. The strongest peak of energy loss can lie far higher. Over 8 eV ε₁ often grazes zero, so the plasmon can be many eV wide, and another zero could have counted. Its energy hasn't been tested against measurement."], "caution": "The crystal's structure or ground state is in some doubt; see the notes after the results.", "values": {"unscreened_plasma_energy_of_free_electrons_eV": 4.41, "least_unscreened_plasma_energy_over_polarisations_eV": 3.41, "polarisation_of_plasmon_and_onset": "along b", "lowest_plasmon_eV": 19.21, "interband_onset_eV": null, "reflectance_percent": {"450 nm": 42, "550 nm": 42, "633 nm": 43, "650 nm": 44}, "permittivity_at_633_nm": {"ε1": 6.1, "ε2": 15}, "interband_ε2": {"0.5 eV": 21, "0.75 eV": 15, "1 eV": 14, "1.25 eV": 15, "1.5 eV": 13, "2 eV": 14, "3 eV": 13, "5 eV": 9.9}, "colour_CIELAB": {"L*": 71, "a*": 0, "b*": 0, "C*": 0}, "sunlight_absorbed_by_an_opaque_piece_percent": 51, "daylight_through_a_10_nm_film_percent": 31, "width_of_hyperbolic_range_eV": 0.0, "absorption_of_a_small_sphere_in_water_um2_per_um3": {"400 to 700 nm": 13, "700 to 1350 nm": 7.4}, "mean_interband_ε2_from_800_to_2500_nm": 15}, "structure": {"cell": {"a": 6.624, "b": 3.254, "c": 5.045}, "sites": [["Zr", "4c", 0.1776, 0.25, 0.1279], ["B", "4c", 0.0274, 0.25, 0.5881]], "relaxed_in": "r²SCAN", "starting_structure": "a calculated one from the Alexandria database"}, "ground_state": {"method": "r²SCAN", "program": "dft", "energy_above_hull_meV_per_atom": 60, "magnetic_order": "none"}, "notes_on_the_results": {"notes": ["The free electrons' plasma energy is 4.41 eV (3.8 along a, 5.7 along b and 3.4 along c). The plasmon is given for light polarised along b, where the crystal conducts best. That polarisation's ε₁ first rises through zero at 1.54 eV, but with an ε₂ of 11 that is too damped to count as a plasmon. The lowest zero that is sharp, or has little loss, is the plasmon at 19.21 eV.", "For light polarised along b, the ε₂ of the transitions between bands is already over 1 at 0.3 eV, the lowest energy that is looked at, so no onset is given. A clear window, in which it stays under 1 just above the plasmon, is looked for only where the plasmon lies under 5 eV.", "At 633 nm, depending on the polarisation, it reflects 46% along a, 37% along b and 47% along c, a contrast of 10 points.", "The absorption of a small sphere of it in water has no strong, clear peak between 0.5 and 5 eV, but rises to 43 μm² per μm³ by 5 eV. The sphere's plasmon needs ε₁ near −3.5 and a small ε₂.", "From 6.28 eV to 7.79 eV, ε₁ is negative for one polarisation and positive for another, and that is the widest of several such stretches. But to count as hyperbolic it has to be larger in size than ε₂ in both, and no such range is 0.05 eV wide. Within that stretch it comes nearest at 7.52 eV, where ε is −1.6 + 7.9i along a, 1.2 + 7.1i along b and −2.6 + 7.4i along c.", "The remaining notes are on the crystal's structure and ground state.", "Another structure of this formula, one from Alexandria in space group R-3m, lies 25 meV per atom below the crystal."]}, "run_times": {"this_property": ["r²SCAN single point with independent-particle optics (8 atoms, 540 k-points, 270-point k-mesh for the optics, 87 bands, k·p interpolation between the k-points): 51 s on 4 vCPUs (AMD EPYC)."]}}